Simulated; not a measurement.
{"title": "The resistivity that dilute C adds to Al2Ca", "method": "Plane-wave PAW DFT in our DFT code, at 570 eV with a Fermi–Dirac smearing of 0.1 eV. In a small cell of 96 sites, r²SCAN relaxed each defect from one or more shaken starts with no symmetry, and the lowest end was searched for lower electronic and magnetic states in each functional but LAK, which is run without spin, and only where r²SCAN finds no moment. A moment that gains under 0.01 eV is dropped. That form, and up to two within 0.2 eV of it, were then relaxed with their symmetry held in a large cell of 192 sites at the crystal's own lattice, which chose between them. The resistivity is that of a lone defect in the infinite metal, to all orders in the large cell's self-consistent potential (on 3×3×3 k-points), and is averaged over its equivalent sites and orientations. One at.% is one defect for each 100 of the crystal's atoms. PBEsol, RPBE and LAK take the same structure, scaled to their own volume of the crystal. It's the cold, dilute limit, with no phonons, clusters or Kondo effect, and with no spin–orbit coupling unless that is named.", "our tests": "In our r²SCAN tests on about ten symmetric defects in six good metals, a denser mesh or a smearing of 0.04 eV changed the resistivity by at most 2%, and a cell of half the size by at most 4% (or 5% for one very weak scatterer). On 28 impurities' places, about twice as many fresh starts of the same kinds found nothing lower by more than about 0.01 eV, but other kinds of start often did. The functionals' spread is no bound on the error. Every guest between the sites also had a separate search, which began with it in a host atom's place. That found a lower form for about one in twelve, all in compounds, and their records give that form or tell of it. About half of all the guests between the sites also had a wider search in VASP, which led to a form lower than ours for about 4% of them, so some of the rest probably have one too. Where H, B, C, N, O, F, P, S, Cl or Ar stands for a host atom, it was also searched from farther off that site. That found a lower form or pair at about one site in five, as their records say. Other guests had that search only in a few roomy hosts. About 600 of the searched sites also had a wider search in VASP, which led to a still lower form or pair at about 4% of them, so some of the rest probably have one too.", "lab check": "This method passed its lab check on elemental metals. The main method differed from the measured residual resistivities of 67 solutes and vacancies, in 12 elemental metals, by 30% on average, where our limit for passing is 35%. The 6 vacancies were off by a factor of 1.6 on average (5 too high), and the 12 solutes in cobalt by a factor of 1.6 on average (11 too low). The worst was a magnetic solute, too low by a factor of 4.9 in r²SCAN, but within a quarter in three other functionals. The main method differed from 6 less certain values, among them Ru's only two, by a factor of 2.3 on average. We found no measurement for Rh, Ir or a compound.", "host": {"formula": "Al2Ca", "structure": "C15", "space group": "Fd-3m (227)", "a, b and c in r²SCAN, Å": [7.984, 7.984, 7.984]}, "defects": [{"defect": "C between the sites", "the added resistivity in the dilute limit, in µΩ·cm per at.%, as a mean over directions": {"r²SCAN": 15.7, "PBEsol": 15.1, "RPBE": 14.7, "LAK": 15.9}, "the methods' range, as % of their mean": 8, "that resistivity from the small cell, in r²SCAN": {"relaxed": 15.7}, "the relaxed defect, in r²SCAN": {"nearest atoms' distances from it, Å (and those of their sites in the perfect crystal)": ["3 Al at 1.98 (1.86)", "1 Ca at 2.31 (1.98)"], "largest move of a host atom, Å": 0.33, "swelling of the crystal at a fixed number of sites, Å³, from the stress": 9.1, "Bader charge, e": -2.93, "host atoms' median Bader charges, e": {"Ca": 1.27, "Al": -0.63}}, "search": {"starts": 7, "of which ended in this form": 6, "next lowest ends, in r²SCAN": [{"eV higher, in the small cell": 0.7, "nearest atoms": {"Al": 2, "Ca": 1}, "shortest distance, Å": 1.92}]}}, {"defect": "C begun on the Ca site, with a host atom displaced", "the added resistivity in the dilute limit, in µΩ·cm per at.%, as a mean over directions": {"r²SCAN": 32.0, "PBEsol": 30.5, "RPBE": 29.8, "LAK": 32.4}, "the methods' range, as % of their mean": 8, "that resistivity from the small cell, in r²SCAN": {"relaxed": 32.0, "with the host's atoms left on their sites": 17.7}, "the relaxed defect, in r²SCAN": {"nearest atoms' distances from it, Å (and those of their sites in the perfect crystal)": ["1 Al at 2.00 (4.42)", "1 Al at 2.06 (2.02)", "1 Al at 2.06 (2.03)", "1 Al at 2.07 (2.07)"], "largest move of a host atom, Å": 3.27, "distance from the site's middle, Å": 1.65, "swelling of the crystal at a fixed number of sites, Å³, from the stress": -11.3, "Bader charge, e": -3.04, "host atoms' median Bader charges, e": {"Ca": 1.27, "Al": -0.63}}, "search": {"starts": 6, "of which ended in this form": 2, "next lowest ends, in r²SCAN": [{"eV higher, in the large cell": 0.04, "nearest atoms": {"Al": 3}, "shortest distance, Å": 2.02}, {"eV higher, in the small cell": 0.62, "nearest atoms": {"Al": 4}, "shortest distance, Å": 1.98}]}, "doubts": ["Some of these results are doubtful; see the notes after them."], "notes_on_the_results": {"doubts": ["A host atom has moved 3.27 Å from its site, so the name says only how the defect began, and the method is less reliable for it."]}}, {"defect": "C off the middle of the Al site", "the added resistivity in the dilute limit, in µΩ·cm per at.%, as a mean over directions": {"r²SCAN": 17.3, "PBEsol": 16.1, "RPBE": 16.0, "LAK": 18.0}, "the methods' range, as % of their mean": 12, "that resistivity from the small cell, in r²SCAN": {"relaxed": 17.3, "with the host's atoms left on their sites": 16.0}, "the relaxed defect, in r²SCAN": {"nearest atoms' distances from it, Å (and those of their sites in the perfect crystal)": ["3 Al at 2.02 (1.97)"], "largest move of a host atom, Å": 0.11, "distance from the site's middle, Å": 1.2, "swelling of the crystal at a fixed number of sites, Å³, from the stress": -3.7, "Bader charge, e": -2.9, "host atoms' median Bader charges, e": {"Ca": 1.27, "Al": -0.64}}, "search": {"starts": 6, "of which ended in this form": 3, "next lowest ends, in r²SCAN": [{"eV higher, in the large cell": 0.13, "nearest atoms": {"Al": 3, "Ca": 1}, "shortest distance, Å": 2.1}]}}], "where it sits": {"about": "Each place's energy over the lowest one's, in eV, with any host atom that it replaces returned to the crystal. Vibrations are left out, and this doesn't say how much dissolves. The energies depend on the host's chemical potentials, and are given at the two outer bounds, where one of its own point defects costs nothing. A compound that forms a second phase first can stop an eV or more short of either. A functional is left out if those defects lack it, or if in it they would form by themselves. A place that is lowest at both bounds is lowest at any composition, and otherwise these don't settle it.", "at the bound that is rich in Al": {"between the sites": {"r²SCAN": 0.0, "PBEsol": 0.0, "RPBE": 0.0}, "begun on the Ca site, with a host atom displaced": {"r²SCAN": 0.34, "PBEsol": 0.42, "RPBE": 0.37}, "off the middle of the Al site": {"r²SCAN": 1.84, "PBEsol": 1.75, "RPBE": 1.67}}, "at the bound that is rich in Ca": {"between the sites": {"r²SCAN": 0.0, "PBEsol": 0.0, "RPBE": 0.0}, "begun on the Ca site, with a host atom displaced": {"r²SCAN": 2.62, "PBEsol": 2.43, "RPBE": 2.33}, "off the middle of the Al site": {"r²SCAN": 0.71, "PBEsol": 0.75, "RPBE": 0.69}}, "halfway between those": {"between the sites": {"r²SCAN": 0.0, "PBEsol": 0.0, "RPBE": 0.0}, "begun on the Ca site, with a host atom displaced": {"r²SCAN": 1.48, "PBEsol": 1.43, "RPBE": 1.35}, "off the middle of the Al site": {"r²SCAN": 1.27, "PBEsol": 1.25, "RPBE": 1.18}}}, "series": ["The resistivity of C between the sites in conductors for wiring", "The resistivity of foreign atoms between the sites of Al2Ca", "The resistivity of C in place of an atom in conductors for wiring", "The resistivity of foreign atoms on the Ca site of Al2Ca", "The resistivity of foreign atoms on the Al site of Al2Ca"], "structures, in r²SCAN": {"crystal": {"primitive vectors, Å": [[0.0, 3.9919, 3.9919], [3.9919, 0.0, 3.9919], [3.9919, 3.9919, 0.0]], "atoms, Å": ["Ca 0 0 0", "Ca 1.9959 1.9959 1.9959", "Al 4.9898 4.9898 4.9898", "Al 4.9898 2.9939 2.9939", "Al 2.9939 4.9898 2.9939", "Al 2.9939 2.9939 4.9898"], "supercell, in primitive vectors": [[-2, 2, -2], [2, -2, -2], [-2, -2, 2]]}, "C between the sites": {"place in the crystal, Å": [1.141, 1.141, -1.141], "nearest atoms, from there": ["C 0 0 0", "Al -0.089 -0.089 -1.971", "Al 1.971 -0.089 0.089", "Al -0.089 1.971 0.089", "Ca -1.331 -1.331 1.331", "Ca 0.802 -3.023 -0.802", "Ca -3.023 0.802 -0.802", "Ca 0.802 0.802 3.023", "Al 1.918 1.918 -1.918", "Al -2.203 -2.203 -1.889", "Al 1.889 -2.203 2.203", "Al -2.203 1.889 2.203", "Ca -1.137 2.898 -2.898", "Ca 2.898 2.898 1.137", "Ca 2.898 -1.137 -2.898", "Al -0.133 -2.134 -3.819", "Al -2.134 -0.133 -3.819", "Al 3.819 -0.133 2.134", "Al 3.819 -2.134 0.133", "Al -0.133 3.819 2.134", "Al -2.134 3.819 0.133", "Al -0.143 -4.173 2.162", "Al -2.162 -4.173 0.143", "Al -4.173 -0.143 2.162", "Al -4.173 -2.162 0.143", "Al -0.143 -2.162 4.173", "Al -2.162 -0.143 4.173"]}, "C begun on the Ca site, with a host atom displaced": {"place in the crystal, Å": [0.0, 0.0, 0.0], "nearest atoms, from there": ["Al -0.097 0.207 -0.292", "C 0.972 -0.962 0.924", "Ca -1.829 -1.822 1.859", "Al -1.006 2.883 1.019", "Al -0.977 -0.995 -2.943", "Al -2.957 -0.955 -0.987", "Al 0.992 0.984 -2.946", "Ca 1.898 1.854 1.906", "Al 0.993 2.95 -0.997", "Ca 1.92 -1.92 -1.866", "Al 1.008 -0.994 2.997", "Al 1.011 -3.022 0.997", "Al 3.031 -1.013 1.004", "Al 3.074 1.061 -1.064", "Al -1.059 -3.078 -1.077", "Ca -1.988 1.975 -1.977", "Al -1.027 1.119 3.137", "Al 0.974 4.933 1.001", "Al -1.002 4.94 -0.985", "Al -0.999 -1.002 4.937", "Al -0.996 -4.943 1", "Al 4.955 0.995 1.001", "Al 4.956 -1.005 -0.996", "Al -0.99 0.989 -4.963", "Al 1.003 -4.962 -0.998", "Al 0.994 -0.996 -4.967", "Al 1.008 1.009 4.961"]}, "C off the middle of the Al site": {"place in the crystal, Å": [4.99, 4.99, 4.99], "nearest atoms, from there": ["C 0.691 0.691 0.691", "Al 0.011 2.035 2.035", "Al 2.035 0.011 2.035", "Al 2.035 2.035 0.011", "Al -0.077 -2.048 -2.048", "Al -2.048 -0.077 -2.048", "Al -2.048 -2.048 -0.077", "Ca 2.9 -0.954 -0.954", "Ca -0.954 2.9 -0.954", "Ca -0.954 -0.954 2.9", "Ca -2.996 0.982 0.982", "Ca 0.982 -2.996 0.982", "Ca 0.982 0.982 -2.996", "Al -1.968 3.974 1.971", "Al -1.968 1.971 3.974", "Al 3.974 -1.968 1.971", "Al 1.971 -1.968 3.974", "Al 3.974 1.971 -1.968", "Al 1.971 3.974 -1.968", "Al -1.992 -3.979 1.989", "Al -1.992 1.989 -3.979", "Al -3.979 -1.992 1.989", "Al -3.979 1.989 -1.992", "Al 1.989 -1.992 -3.979", "Al 1.989 -3.979 -1.992"]}}, "run_times": ["r²SCAN relaxation of the perfect crystal in our DFT code (6 atoms): 15 s on 8 vCPUs (AMD EPYC).", "r²SCAN relaxations from several starts, without symmetry, in our DFT code, 3 runs (96 to 97 atoms): 1,623 to 3,400 s each on 16 vCPUs (AMD EPYC, AMD EPYC 9755, Intel Xeon).", "r²SCAN search for lower electronic states in our DFT code, 3 runs (96 to 97 atoms): 433 to 1,165 s each on 16 vCPUs (Intel Xeon, Intel Xeon 6975P-C).", "PBEsol stresses of the perfect crystal, for its volume, in our DFT code (6 atoms): 22 s on 8 vCPUs (Intel Xeon).", "PBEsol search for lower electronic states in our DFT code, 3 runs (96 to 97 atoms): 201 to 294 s each on 16 vCPUs (AMD EPYC, Intel Xeon, Intel Xeon 6975P-C).", "RPBE stresses of the perfect crystal, for its volume, in our DFT code (6 atoms): 20 s on 8 vCPUs (Intel Xeon).", "RPBE search for lower electronic states in our DFT code, 3 runs (96 to 97 atoms): 353 to 963 s each on 16 vCPUs (AMD EPYC 9755, Intel Xeon, Intel Xeon 6975P-C).", "r²SCAN relaxation in our DFT code, 5 runs (192 to 193 atoms): 238 to 1,832 s each on 16 vCPUs (AMD EPYC, Intel Xeon, Intel Xeon 6975P-C, Intel Xeon Platinum 8375C).", "r²SCAN residual resistivity in our DFT code, 7 runs (96 to 193 atoms): 144 to 589 s each on 16 vCPUs (AMD EPYC 9755, Intel Xeon, Intel Xeon 6975P-C).", "PBEsol residual resistivity in our DFT code, 3 runs (192 to 193 atoms): 421 to 1,101 s each on 16 vCPUs (AMD EPYC 9755, Intel Xeon).", "RPBE residual resistivity in our DFT code, 2 runs (192 to 193 atoms): 340 to 419 s each on 16 vCPUs (Intel Xeon, Intel Xeon 6975P-C).", "LAK stresses of the perfect crystal, for its volume, in our DFT code (6 atoms): 15 s on 8 vCPUs (Intel Xeon).", "LAK residual resistivity in our DFT code, 2 runs (192 to 193 atoms): 258 to 654 s each on 16 vCPUs (AMD EPYC, Intel Xeon).", "r²SCAN single point on the perfect supercell in our DFT code, 2 runs (96 to 192 atoms): 16 to 31 s each on 16 vCPUs (AMD EPYC).", "PBEsol single point on the perfect supercell in our DFT code (192 atoms): 23 s on 16 vCPUs (AMD EPYC).", "RPBE single point on the perfect supercell in our DFT code (192 atoms): 28 s on 16 vCPUs (AMD EPYC).", "r²SCAN stresses of the perfect crystal, for its volume, in our DFT code (6 atoms): 16 s on 8 vCPUs (Intel Xeon).", "r²SCAN residual resistivity in our DFT code, in which at least one calculation stopped for want of memory: 735 s on 16 vCPUs (Intel Xeon).", "r²SCAN residual resistivity in our DFT code (192 atoms): 32 s on one H100.", "RPBE residual resistivity in our DFT code, in which at least one calculation stopped for want of memory: 527 s on 16 vCPUs (Intel Xeon).", "RPBE residual resistivity in our DFT code (192 atoms): 28 s on one H100.", "LAK residual resistivity in our DFT code, in which at least one calculation stopped for want of memory: 240 s on 16 vCPUs (Intel Xeon).", "LAK residual resistivity in our DFT code (192 atoms): 32 s on one H100."]}